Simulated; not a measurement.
{"material": "amorphous Cu₅₆Ca₃₂B₁₂", "nominal_atomic_percent": {"B": 12.0, "Ca": 32.0, "Cu": 56.0}, "how_its_cells_were_made": "The learned potential PET-MAD-S 1.6 cooled 6 melts of about 100 atoms (starting temperature 2600 to 2800 K) at 70 to 78 K/ps, with its pressure corrected to DFT's, to 45% of their starting temperature, and then to 300 K in a few ps. VASP, in r²SCAN at one k-point, without spin, then relaxed each glass's atoms and volume at 0 K. So fast a quench leaves more disorder than a real glass has, and the composition may really crystallise or unmix.", "cell": "Number 6 of 6. One cell's values scatter about the glass's.", "atoms_in_the_cell": {"B": 12, "Ca": 32, "Cu": 56}, "structure": {"method": "A learned potential's quench, relaxed in r²SCAN by VASP.", "cubic_cell_side_angstrom": 12.239, "positions_angstrom": {"B": [[1.36, 4.82, 7.01], [2.92, 7.07, 2.79], [3.21, 5.86, 1.75], [6.68, 7.82, 7.57], [9.27, 3.39, 4.91], [4.19, 10.74, 4.66], [6.64, 4.97, 12.04], [8.16, 5.62, 12.24], [9.58, 6.39, 11.96], [2.13, 7.83, 3.96], [6.88, 7.65, 2.65], [5.26, 11.14, 1.04]], "Ca": [[12.19, 10.61, 7.03], [9.5, 6.77, 4.37], [2.76, 1.21, 2.36], [0.37, 1.31, 9.52], [10.8, 3.81, 11.73], [7.48, 1.34, 3.49], [2.87, 9.79, 2.33], [5.36, 3.68, 2.27], [6.03, 2.5, 11.1], [3.07, 4.98, 4.56], [6.47, 10.98, 10.67], [4.57, 4.04, 7.83], [0.52, 7.25, 6.17], [11.77, 11.48, 3.27], [4.69, 7.94, 5.0], [9.1, 1.08, 10.06], [6.17, 7.61, 11.77], [8.74, 11.18, 5.73], [0.88, 1.75, 5.77], [10.49, 2.29, 2.46], [3.35, 0.2, 11.21], [0.44, 6.36, 2.02], [2.35, 4.15, 10.84], [7.68, 2.29, 7.03], [9.24, 8.35, 9.99], [11.5, 10.66, 10.89], [8.69, 10.75, 1.2], [8.16, 5.12, 9.56], [4.53, 1.11, 5.65], [10.74, 3.99, 7.22], [5.1, 10.29, 7.46], [1.07, 7.8, 10.13]], "Cu": [[0.48, 4.52, 5.22], [0.85, 2.19, 0.59], [0.42, 5.24, 8.86], [1.89, 3.23, 8.08], [7.45, 11.92, 8.2], [10.79, 6.74, 8.23], [7.11, 5.81, 1.79], [5.42, 0.86, 8.69], [10.83, 7.92, 0.15], [2.6, 6.2, 7.99], [4.37, 9.73, 12.23], [0.78, 3.49, 2.99], [4.52, 5.39, 0.26], [8.17, 4.79, 5.87], [3.69, 6.65, 10.25], [10.08, 1.61, 5.29], [8.55, 1.34, 0.54], [2.43, 9.43, 5.31], [8.26, 4.2, 3.36], [5.95, 9.43, 2.05], [10.81, 4.43, 3.87], [8.65, 7.67, 1.33], [2.72, 8.74, 7.74], [3.76, 9.04, 10.03], [3.17, 7.52, 0.32], [8.13, 9.05, 3.44], [0.24, 9.48, 1.03], [0.38, 8.81, 3.8], [6.65, 6.08, 4.14], [10.0, 8.76, 7.08], [11.05, 6.19, 10.52], [7.46, 8.51, 5.73], [4.85, 7.32, 8.27], [4.97, 6.98, 2.27], [8.55, 6.86, 7.28], [6.29, 6.1, 6.59], [10.42, 0.75, 7.48], [7.74, 9.47, 7.98], [2.49, 3.98, 1.41], [9.64, 10.9, 8.52], [5.03, 11.71, 2.99], [10.99, 0.87, 0.11], [2.04, 9.96, 11.68], [6.29, 0.55, 0.98], [2.63, 11.36, 6.94], [10.58, 8.81, 2.41], [6.19, 10.32, 4.52], [9.69, 5.37, 1.69], [2.41, 11.72, 4.57], [7.97, 3.63, 0.88], [0.83, 11.9, 0.6], [5.46, 5.1, 10.34], [3.04, 1.08, 8.32], [6.0, 3.91, 5.15], [2.14, 10.74, 9.2], [10.46, 9.27, 4.76]]}}, "density": {"method": "The volume that VASP's r²SCAN gave after the learned potential's quench.", "known_error": "Against 31 measured amorphous metals it was 3% high on average, and its root-mean-square error in a change was 9%.", "g_per_cm3": 4.5}, "resistivity": {"method": "Calculated by the Kubo–Greenwood formula, in r²SCAN without spin, by our plane-wave PAW DFT code, at 500 eV on a shifted 3×3×3 mesh. The formula's delta function is broadened to a half-width of 0.1 eV at 1/e of its height. The conductivity is averaged over the axes. The structure is VASP's relaxed one, with no thermal motion, so the temperature enters only by the Fermi function. Spin–orbit coupling, localisation beyond the cell, and a real sample's impurities, voids and surfaces are left out.", "known_error": "It narrowly missed our bar on 93 measured amorphous metals with under 40% of Mn, Fe and Co. It was about 10% low on average, and the root-mean-square error of the logarithm was 26% (32% among films), against 53% for one constant. By a split made afterwards, the 71 that are based on transition metals give 21% against 28%, with 83% of clearly different pairs in the right order, where our bar is 85%. All ten that measure over 300 µΩ cm came out at 0.4 to 0.7 of that. Only one of the 93 held nitrogen, and none was a boride or phosphide of an early transition metal.", "at_300_k_microohm_cm": 165.0, "at_other_broadenings_microohm_cm": {"0.05 eV": 191.0, "0.2 eV": 158.0, "0.4 eV": 163.0}, "notes_on_the_results": {"cautions": ["Among the checked alloys that were calculated at 100 to 200 µΩ cm, one constant did as well as this method (22%), so a small difference from another such alloy may not be real."]}}, "density_of_states": {"method": "Our sums over the same levels, in r²SCAN without spin, by our plane-wave PAW DFT code, each broadened by exp(−x²/s²) with s = 0.15 eV, and counting both spins.", "known_error": "It wasn't checked against measurements. A measured Sommerfeld coefficient is larger than the bare one, by the electrons' coupling to vibrations and spins.", "at_the_fermi_level_per_ev_and_atom": 0.42}, "run_times": ["r²SCAN ground state and Kubo–Greenwood sums in our DFT code (100 atoms): 348 s on 16 vCPUs (AMD EPYC)."]}